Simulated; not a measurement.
{"formula": "CsErS2", "space_group": "P6_3/mmc", "property": "a calculation that gave no result", "of": {"calculation": "a search for hops in a learned potential", "settings": {"ion": "S", "by": "interstitial"}}, "method": {"name": "a search for hops in a learned potential, for the crystal as relaxed in r²SCAN+rVV10", "program": "UPET 0.3.1, and our DFT code"}, "notes": ["The remaining notes are on the crystal's structure and ground state.", "Er is calculated as trivalent, with its 4f electrons held in the core, so their moment and levels are left out. Its PAW file is pslibrary's, regenerated with an added f projector that was set by agreement with VASP.", "The gap in r²SCAN+rVV10 is usually too narrow, but the 4f levels that are left out, above all Pr's and Tb's, can really lie inside a wide gap, and make the real one narrower still."], "structure": {"cell": {"a": 4.014, "c": 15.987}, "sites": [["Cs", "2c", "1/3", "2/3", 0.25], ["Er", "2a", 0, 0, 0], ["S", "4f", "1/3", "2/3", 0.5909]], "relaxed_in": "r²SCAN+rVV10", "starting_structure": "a calculated one from the Open Quantum Materials Database"}, "ground_state": {"method": "r²SCAN+rVV10", "program": "our DFT code", "energy_above_hull_meV_per_atom": 0, "magnetic_order_without_4f_moments": "none"}, "notes_on_the_results": {"notes": ["No barrier is given for interstitial S, since the learned potential PET-OMat lets the extra S bond to another, as a neutral atom would and an ion wouldn't, so it may have missed the ion's own hops. So DFT had no sound path to calculate. The search ran in the learned potential PET-OMat, in a supercell of 72 atoms that repeats every 12.0 Å, with the crystal's lattice held. The interstitial and its saddles were then relaxed again in a cell of 216 atoms (20.0 Å), whose energies are given. The potential has no notion of charge. The interstitial can rest in several forms. Form A is a pair of S atoms 2.09 Å apart that share one S site. Form B, which is 0.32 eV higher, is at (0.39, 0.19, 0.15), with 1 Er at 2.69 Å, 3 Cs at 3.04 to 3.46 Å and 1 S at 2.04 Å. Energies are counted from the interstitial's lowest form. The interstitial's lowest hops are one from form A to form A, in which the interstitial only turns in place, 2 atoms moving by 1.18 and 0.90 Å, with its saddle at 0.31 eV; one from form A to form B, in which 2 atoms move together, by 1.08 and 0.94 Å, at 0.36 eV; one from form A to form A, in which 3 atoms move together, by 1.93, 1.08 and 1.08 Å, at 0.38 eV; one from form A to form A, in which 3 atoms move together, by 3.48, 1.08 and 1.08 Å, at 0.91 eV; one from form A to form B, in which 2 atoms move together, by 3.87 and 1.08 Å, at 0.91 eV. Of 40 candidate hops, 33 were followed to a saddle, and 24 of those proved to be several hops in a row. The search dropped 4 of the 40 beforehand, for lying over about 5 eV halfway or for sliding to another resting place. As the potential relaxes them, without DFT, the hops that it followed to a saddle cross the crystal in the ab plane at 0.38 eV. That figure doesn't count as a value. Every barrier, place, length and energy here, but the perfect crystal's, comes from structures that the learned potential relaxed and DFT didn't. In the supercell the potential has 0.38 eV for the saddle that limits its own easiest path, and on the same structures, with no atom moved, a second potential, MACE-MPA-0, has 0.43 eV."]}, "run_times": {"this_calculation": ["The learned potential PET-OMat, relaxations and nudged elastic bands for an interstitial's hops, then single points of the smaller cell in MACE-MPA-0 (73 atoms, at least 33 paths, minima and saddles relaxed again with 217 atoms): 36 min on 16 vCPUs (AMD EPYC)."]}}